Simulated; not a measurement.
{"material": "amorphous Si₀.₈Zr₀.₂O₂ on 4H-SiC", "family": "amorphous insulators on GaN and silicon carbide", "design": {"channel": "4H-SiC", "host": "Si", "guest": "Zr", "share": 0.2, "nitrogen": 0}, "what": "one cell of amorphous Si₀.₈Zr₀.₂O₂", "formula": "Zr7O70Si28", "method": "Quenched from the melt with the learned potential PET-MAD, which also gave the vibrations, and relaxed with its cell in r²SCAN (our DFT code). The gap with vibrations is from one snapshot, so its difference from the gap at rest is noisy. A gap is at Γ. It passes over one filled level for every 20 anions, and up to as many empty ones that are spread over fewer than ten atoms. The optical permittivity is from r²SCAN in VASP.", "check_against_measurements": {"summary": "Barriers for holes were compared with 18 photoemission values from three groups, mostly of simple oxides on GaN. A change of insulator within one group's values was 0.63 eV off, against 1.03 eV for predicting no change, but among the metal oxides alone it was hardly better than predicting no change. Barriers for electrons failed the same check (1.6 eV off, no better than no change), and oxynitrides, the interface's own dipole and the other properties are unchecked.", "properties": {"barrier for holes": {"bar": "missed, with an error in a change of 0.63 eV, where 0.5 was allowed and predicting no change gives 1.03", "least_change_taken_as_resolved": "0.65 eV"}}, "failed": {"barrier for electrons": "an error in a change of 1.63 eV, against a bar of 0.50 and 1.60 for predicting no change"}}, "known_limit": "Against 12 measured cases on GaN and SiC, ten of this method's conduction edges were within about 0.8 eV, as often high as low. MgO's was about 3 eV too low, and that of an oxide of Al and Ti 1.5 eV too high. So a change in the barrier for electrons between insulators was no better than predicting none.", "caveats": ["By our own rule, a cell is partly crystallised if its cations' strongest Bragg peak is over half a perfect crystal's. Glassy ones have 0.15 to 0.4 of it, and some lie between.", "The hybrid's gaps of these glasses can miss those of real films by about 2 eV either way. Silica's is 9.9 eV against a measured 8.9 (Afanas'ev and Stesmans, 2000), and MgO's barriers on GaN are 2.3 eV for holes and 0.1 for electrons, against a measured 1.2 and 2.8 (Supardan and colleagues, 2019)."], "quench_ps": 13.8, "partly_crystallised": false, "density_g_cm3": 2.761, "optical_permittivity_zz": 2.493, "gap_ev": {"r2scan": 5.617, "hse06": 6.631, "dielectric_dependent_pbe0": 8.965, "dielectric_dependent_pbe0_with_vibrations": 8.904}, "cations": {"Si": {"anions_around": 4.0, "median_bond_angstrom": 1.622}, "Zr": {"anions_around": 5.286, "median_bond_angstrom": 1.996}}, "largest_force_left_ev_angstrom": 0.037, "structure_from_learned_potential": {"lattice_angstrom": [[11.586, 0.0, 0.0], [0.0, 11.586, 0.0], [0.0, 0.0, 11.586]], "sites_fractional": [["O", 0.1213, 0.9974, 0.5554], ["O", 0.7716, 0.4496, 0.6507], ["O", 0.3483, 0.437, 0.1117], ["O", 0.428, 0.0965, 0.3029], ["O", 0.1513, 0.6164, 0.0102], ["O", 0.5243, 0.631, 0.8997], ["Si", 0.8485, 0.2858, 0.9665], ["Si", 0.0349, 0.2913, 0.4793], ["Si", 0.4976, 0.0783, 0.1824], ["Si", 0.2743, 0.9991, 0.1109], ["Si", 0.3747, 0.5449, 0.6281], ["Si", 0.4488, 0.6388, 0.3989], ["Si", 0.8749, 0.107, 0.3522], ["O", 0.2005, 0.3527, 0.9633], ["O", 0.5691, 0.4661, 0.1275], ["O", 0.0169, 0.8291, 0.3693], ["Si", 0.2002, 0.1125, 0.5566], ["O", 0.7406, 0.1365, 0.3793], ["O", 0.9345, 0.6557, 0.0606], ["Si", 0.7235, 0.3385, 0.7244], ["O", 0.5769, 0.1893, 0.1562], ["O", 0.6951, 0.7666, 0.2334], ["Zr", 0.9486, 0.4769, 0.7089], ["Si", 0.4478, 0.5221, 0.1667], ["O", 0.7993, 0.1639, 0.0235], ["O", 0.6216, 0.8003, 0.7993], ["O", 0.4008, 0.0542, 0.0814], ["O", 0.7862, 0.8036, 0.4357], ["O", 0.106, 0.3796, 0.3937], ["O", 0.7301, 0.9804, 0.8569], ["Zr", 0.6797, 0.0961, 0.5369], ["Si", 0.3207, 0.4201, 0.9753], ["O", 0.1384, 0.1723, 0.8364], ["Si", 0.4421, 0.0927, 0.6728], ["O", 0.889, 0.8054, 0.8847], ["O", 0.1249, 0.7281, 0.1852], ["O", 0.4034, 0.4244, 0.6924], ["O", 0.4568, 0.2103, 0.7429], ["Si", 0.469, 0.3406, 0.7833], ["O", 0.2725, 0.9377, 0.3852], ["O", 0.7642, 0.9429, 0.1044], ["O", 0.3033, 0.0828, 0.6492], ["O", 0.5511, 0.7372, 0.3995], ["Si", 0.3939, 0.6504, 0.8537], ["O", 0.4109, 0.6488, 0.1218], ["O", 0.5119, 0.0998, 0.5512], ["O", 0.0236, 0.593, 0.6106], ["Si", 0.6352, 0.9334, 0.7597], ["O", 0.507, 0.9943, 0.7528], ["O", 0.1199, 0.6065, 0.4024], ["Si", 0.0953, 0.8734, 0.6161], ["O", 0.9202, 0.507, 0.3623], ["O", 0.7146, 0.5953, 0.408], ["Zr", 0.2758, 0.7287, 0.0612], ["O", 0.9642, 0.2057, 0.3929], ["O", 0.0667, 0.5116, 0.1983], ["O", 0.422, 0.3456, 0.9138], ["O", 0.1668, 0.766, 0.5484], ["O", 0.113, 0.2223, 0.5744], ["O", 0.5959, 0.8121, 0.029], ["Si", 0.1387, 0.6259, 0.5423], ["O", 0.7372, 0.6574, 0.9494], ["O", 0.918, 0.5808, 0.8407], ["O", 0.6045, 0.3722, 0.7853], ["O", 0.2412, 0.5442, 0.5867], ["O", 0.8172, 0.3131, 0.8288], ["Si", 0.2957, 0.0646, 0.3346], ["Si", 0.1002, 0.298, 0.8847], ["Si", 0.6214, 0.7272, 0.9202], ["Zr", 0.6668, 0.3364, 0.1675], ["O", 0.2202, 0.0775, 0.215], ["O", 0.3385, 0.7662, 0.9069], ["Si", 0.8642, 0.9423, 0.8715], ["Zr", 0.7904, 0.4515, 0.45], ["O", 0.1935, 0.9814, 0.0002], ["Si", 0.0549, 0.4973, 0.3364], ["O", 0.8888, 0.0002, 0.4417], ["Si", 0.8503, 0.05, 0.0891], ["O", 0.9606, 0.8428, 0.5873], ["O", 0.4579, 0.5674, 0.5201], ["O", 0.4595, 0.5336, 0.3053], ["Si", 0.6886, 0.7264, 0.3693], ["O", 0.3275, 0.7011, 0.3768], ["O", 0.2552, 0.1515, 0.4345], ["Si", 0.0603, 0.6238, 0.1133], ["O", 0.8996, 0.0841, 0.2151], ["O", 0.2895, 0.8697, 0.167], ["O", 0.9395, 0.3675, 0.5484], ["O", 0.0674, 0.3819, 0.7792], ["O", 0.9373, 0.9966, 0.9893], ["O", 0.6957, 0.9571, 0.6357], ["Zr", 0.1894, 0.797, 0.3381], ["O", 0.9449, 0.0039, 0.7791], ["O", 0.3897, 0.6522, 0.7155], ["O", 0.3234, 0.5401, 0.9033], ["Si", 0.6537, 0.8663, 0.1441], ["Si", 0.8743, 0.6733, 0.9339], ["Si", 0.9132, 0.862, 0.455], ["O", 0.1404, 0.8839, 0.7467], ["O", 0.9876, 0.2806, 0.9685], ["O", 0.7899, 0.3764, 0.0526], ["O", 0.5682, 0.9585, 0.2025], ["O", 0.7173, 0.3625, 0.3275], ["O", 0.7153, 0.2304, 0.6355], ["Zr", 0.1012, 0.0101, 0.8577]]}, "structure_after_r2scan": {"lattice_angstrom": [[11.566, -0.139, -0.47], [-0.139, 11.707, 0.461], [-0.47, 0.461, 11.342]], "sites_fractional": [["O", 0.1285, 0.9833, 0.5461], ["O", 0.7642, 0.4527, 0.6379], ["O", 0.3654, 0.439, 0.1266], ["O", 0.4292, 0.094, 0.3006], ["O", 0.1587, 0.6253, 0.0038], ["O", 0.5245, 0.637, 0.9049], ["Si", 0.8514, 0.2841, 0.9682], ["Si", 0.025, 0.288, 0.4891], ["Si", 0.4916, 0.0848, 0.1764], ["Si", 0.2711, 0.9993, 0.1043], ["Si", 0.3679, 0.5381, 0.6356], ["Si", 0.4523, 0.6353, 0.4081], ["Si", 0.8635, 0.1096, 0.3489], ["O", 0.2128, 0.3456, 0.9863], ["O", 0.5807, 0.4899, 0.1345], ["O", 0.0202, 0.8236, 0.3574], ["Si", 0.1991, 0.1025, 0.5482], ["O", 0.7285, 0.1183, 0.3768], ["O", 0.9412, 0.6396, 0.0582], ["Si", 0.718, 0.3419, 0.7188], ["O", 0.5733, 0.1963, 0.1524], ["O", 0.6676, 0.7632, 0.2274], ["Zr", 0.9404, 0.48, 0.7195], ["Si", 0.4588, 0.536, 0.1727], ["O", 0.7923, 0.158, 0.9935], ["O", 0.6214, 0.8074, 0.786], ["O", 0.3873, 0.0721, 0.0709], ["O", 0.7904, 0.8039, 0.4221], ["O", 0.1045, 0.3742, 0.4072], ["O", 0.7549, 0.9773, 0.842], ["Zr", 0.6462, 0.1214, 0.5238], ["Si", 0.3323, 0.4174, 0.9889], ["O", 0.1436, 0.1811, 0.856], ["Si", 0.4359, 0.1022, 0.6916], ["O", 0.9098, 0.8078, 0.8858], ["O", 0.1318, 0.729, 0.176], ["O", 0.3954, 0.4178, 0.7098], ["O", 0.44, 0.2046, 0.7766], ["Si", 0.4692, 0.3344, 0.8044], ["O", 0.2777, 0.9324, 0.3894], ["O", 0.7513, 0.9521, 0.119], ["O", 0.2918, 0.0765, 0.6696], ["O", 0.559, 0.7294, 0.4177], ["Si", 0.3904, 0.649, 0.8534], ["O", 0.409, 0.6586, 0.1186], ["O", 0.4818, 0.1314, 0.5622], ["O", 0.0149, 0.5893, 0.6067], ["Si", 0.6428, 0.9422, 0.7538], ["O", 0.5178, 0.0043, 0.7639], ["O", 0.1096, 0.6025, 0.4], ["Si", 0.1042, 0.8557, 0.6106], ["O", 0.9168, 0.4869, 0.3394], ["O", 0.7246, 0.5924, 0.3998], ["Zr", 0.2755, 0.7478, 0.0496], ["O", 0.9385, 0.2159, 0.4009], ["O", 0.0866, 0.5062, 0.1989], ["O", 0.438, 0.3484, 0.9384], ["O", 0.1708, 0.7537, 0.5468], ["O", 0.1114, 0.2019, 0.5739], ["O", 0.5899, 0.828, 0.0112], ["Si", 0.1308, 0.6171, 0.5425], ["O", 0.74, 0.676, 0.9549], ["O", 0.9007, 0.5878, 0.8344], ["O", 0.6056, 0.3596, 0.7884], ["O", 0.2319, 0.5315, 0.5918], ["O", 0.8254, 0.328, 0.8243], ["Si", 0.2961, 0.0596, 0.3311], ["Si", 0.1041, 0.2978, 0.9053], ["Si", 0.6198, 0.7377, 0.9164], ["Zr", 0.6619, 0.3453, 0.1636], ["O", 0.2153, 0.0711, 0.2031], ["O", 0.3382, 0.7646, 0.8923], ["Si", 0.8902, 0.9442, 0.8818], ["Zr", 0.7943, 0.4453, 0.4441], ["O", 0.2009, 0.9608, 0.983], ["Si", 0.0545, 0.4898, 0.3341], ["O", 0.9093, 0.9951, 0.419], ["Si", 0.8405, 0.0531, 0.0862], ["O", 0.9676, 0.8312, 0.5781], ["O", 0.4528, 0.5548, 0.5314], ["O", 0.4725, 0.5413, 0.3142], ["Si", 0.687, 0.7231, 0.3681], ["O", 0.3295, 0.6952, 0.3776], ["O", 0.2561, 0.1433, 0.4272], ["Si", 0.0734, 0.6205, 0.1084], ["O", 0.8831, 0.111, 0.2081], ["O", 0.2967, 0.8733, 0.1719], ["O", 0.9415, 0.3624, 0.5609], ["O", 0.0677, 0.3931, 0.7989], ["O", 0.931, 0.9896, 0.0126], ["O", 0.6769, 0.9793, 0.6195], ["Zr", 0.1926, 0.7939, 0.3339], ["O", 0.9777, 0.0095, 0.7946], ["O", 0.385, 0.6483, 0.7116], ["O", 0.3238, 0.5344, 0.9036], ["Si", 0.6378, 0.8738, 0.1374], ["Si", 0.8749, 0.6767, 0.93], ["Si", 0.9207, 0.8581, 0.4384], ["O", 0.1499, 0.8653, 0.745], ["O", 0.9914, 0.2788, 0.9848], ["O", 0.7909, 0.3625, 0.0551], ["O", 0.552, 0.9604, 0.1893], ["O", 0.7026, 0.3501, 0.3356], ["O", 0.7049, 0.2388, 0.6312], ["Zr", 0.1464, 0.019, 0.8185]]}, "run_times": ["r²SCAN and HSE06 on the channel's crystal in our DFT code (8 atoms): 8 s on 16 vCPUs (Intel Xeon).", "melt, quench and vibrations of the glass with PET-MAD, 6 runs (105 atoms): 2,096 to 2,919 s each on 4 vCPUs (AMD EPYC).", "r²SCAN relaxation of the glass in our DFT code, 6 runs (105 atoms): 147 to 298 s each on 16 vCPUs (AMD EPYC, Intel Xeon).", "levels of the glass in our DFT code, once with HSE06 and twice with dielectric-dependent PBE0, 6 runs (105 atoms): 172 to 448 s each on 16 vCPUs (AMD EPYC, Intel Xeon).", "melt and quench of the insulator on the channel with PET-MAD, 10 runs (285 atoms): 717 to 1,153 s each on 16 vCPUs (AMD EPYC, Intel Xeon).", "r²SCAN relaxation of the stack in our DFT code, 10 runs (381 atoms): 196 to 439 s each on 16 vCPUs (Intel Xeon)."]}